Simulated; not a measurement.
{"formula": "CuAsSe", "space_group": "Pbcn", "property": "electric field gradients and quadrupole couplings", "method": {"name": "r²SCAN", "program": "dft", "known_error": "In our tests on 74 crystals, 83 quadrupole couplings of various elements lay typically 10% from the measured ones, and within 25% four times in five, though small ones can be far off."}, "notes": ["The gradients are for atoms at rest. Vzz is the tensor's principal value of largest size. A coupling is the size of eQVzz/h, for the isotope's tabulated quadrupole moment Q (Stone, IAEA, INDC(NDS)-0833, 2021). A site's number counts its element's sites in the structure's order.", "The remaining notes are on the crystal's structure and ground state.", "r²SCAN puts Cu's and Ag's filled d levels too high, so such a compound's gap is typically 0.6 to 1.1 eV too narrow, and can close."], "structure": {"cell": {"a": 11.785, "b": 6.786, "c": 19.265}, "sites": [["Cu", "8d", 0.1674, 0.1843, 0.1396], ["Cu", "8d", 0.1684, 0.4759, 0.3056], ["Cu", "8d", 0.1699, 0.1426, 0.4714], ["As", "8d", 0.015, 0.0024, 0.684], ["As", "8d", 0.016, 0.3511, 0.8539], ["As", "8d", 0.0167, 0.3225, 0.5169], ["Se", "8d", 0.1656, 0.1434, 0.3471], ["Se", "8d", 0.1661, 0.4819, 0.6814], ["Se", "8d", 0.1665, 0.1874, 0.0152]], "relaxed_in": "r²SCAN", "starting_structure": "a measured one from the Crystallography Open Database"}, "values": {"sites": {"Cu1": {"Vzz_1e21_V_per_m2": 2.83, "asymmetry": 0.48, "Vzz_axis": "at 22° to its shortest bond (to As)", "isotope": "63Cu", "quadrupole_coupling_size_MHz": 15.0, "highest_NQR_line_MHz": 7.8}, "Cu2": {"Vzz_1e21_V_per_m2": 3.4, "asymmetry": 0.75, "Vzz_axis": "towards a neighbouring As", "isotope": "63Cu", "quadrupole_coupling_size_MHz": 18.1, "highest_NQR_line_MHz": 9.85}, "Cu3": {"Vzz_1e21_V_per_m2": 3.08, "asymmetry": 0.56, "Vzz_axis": "at 23° to its shortest bond (to As)", "isotope": "63Cu", "quadrupole_coupling_size_MHz": 16.4, "highest_NQR_line_MHz": 8.62}, "As1": {"Vzz_1e21_V_per_m2": -17.3, "asymmetry": 0.33, "isotope": "75As", "quadrupole_coupling_size_MHz": 130, "highest_NQR_line_MHz": 66.1}, "As2": {"Vzz_1e21_V_per_m2": -16.9, "asymmetry": 0.3, "isotope": "75As", "quadrupole_coupling_size_MHz": 127, "highest_NQR_line_MHz": 64.6}, "As3": {"Vzz_1e21_V_per_m2": -16.6, "asymmetry": 0.35, "isotope": "75As", "quadrupole_coupling_size_MHz": 125, "highest_NQR_line_MHz": 63.6}, "Se1": {"Vzz_1e21_V_per_m2": 34.8, "asymmetry": 0.08}, "Se2": {"Vzz_1e21_V_per_m2": 35.9, "asymmetry": 0.12}, "Se3": {"Vzz_1e21_V_per_m2": 35.4, "asymmetry": 0.14}}}, "ground_state": {"method": "r²SCAN", "program": "dft", "energy_above_hull_meV_per_atom": 0, "magnetic_order": "none"}, "notes_on_the_results": {"notes": ["By Löwdin's projections, Cu1's d orbitals hold 9.78 electrons, and dxy + dx²−y² − (dxz + dyz)/2 − dz² is +0.03, with z along the axis of Vzz; Cu2's d orbitals hold 9.78 electrons, and dxy + dx²−y² − (dxz + dyz)/2 − dz² is +0.04, with z along the axis of Vzz; Cu3's d orbitals hold 9.77 electrons, and dxy + dx²−y² − (dxz + dyz)/2 − dz² is +0.03, with z along the axis of Vzz. These counts move charge from anions to cations, so they compare only between sites with like neighbours, and to about 0.03 electron. A positive imbalance makes Vzz more positive, but uneven p orbitals, which aren't counted, often outweigh it."]}, "run_times": {"this_property": ["r²SCAN single point with electric field gradients, 2 runs (72 atoms): 2.4 min (36 k-points) and 5.3 min (72 k-points) on 16 vCPUs (AMD EPYC).", "r²SCAN single point (72 atoms, 60 k-points): 6.9 min on 16 vCPUs (AMD EPYC).", "Together these used 3.9 vCPU-hours."]}}